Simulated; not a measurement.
{"formula": "CdZn4Se5", "space_group": "I-4m2", "property": "point defect", "of": {"defect": "Dy on Cd's site"}, "method": {"name": "HSE06 supercell at one k-point, with the atoms held where r²SCAN left them after a search in PBEsol, and corrected for its size, with the 4f electrons of Dy held in the core, as many as Dy³⁺ has", "program": "VASP 6.6.1, with our DFT code for the band gap and the permittivities, and pydefect 0.10.1 for the correction", "known_error": "This sort of defect wasn't checked systematically, but donors' levels deeper than 0.1 eV were 0.3 eV from measured ones on average, and anion vacancies' 0.5 eV; any level at which the 4f shell of Dy gains or loses an electron is missing, and so is any charge that needs one."}, "notes": ["Charges from +1 to −1 were calculated, in a supercell of 90 atoms whose images lie 12.2 Å apart. There, at one mean-value k-point, away from Γ, VASP relaxed nine defect structures with PBEsol, and then, with r²SCAN, the best at each charge that the defect held. A relaxation stops, often at its first step in the second functional, once it is predicted to gain under 4 meV more in the first or 8 meV in the second, and that gain is counted. One that runs out of steps may have up to 50 meV left. The size correction (after Kumagai and Oba) uses a static permittivity of 9.6 to 9.8 by axis.", "Only the nearest neighbours are listed, so longer bonds may be left out.", "A shallow level's depth isn't the hybrid's own, since the model takes its mass and permittivity from the study in r²SCAN.", "The remaining notes are on the crystal's structure and ground state.", "The gap in r²SCAN is typically 20 to 30% too narrow, by our tests."], "caution": "Some of these results are doubtful; see the notes after them.", "structure": {"cell": {"a": 4.057, "c": 28.986}, "sites": [["Cd", "2a", 0, 0, 0], ["Zn", "4e", 0, 0, 0.2019], ["Zn", "4e", 0, 0, 0.3944], ["Se", "2c", 0, 0.5, 0.25], ["Se", "4f", 0, 0.5, 0.0578], ["Se", "4f", 0, 0.5, 0.6537]], "relaxed_in": "r²SCAN", "starting_structure": "a calculated one from the Materials Project"}, "values": {"host_band_gap_eV": 2.11, "stable_charges": [1, 0], "transition_levels": [{"charges": "+1/0", "above_valence_band_eV": 2.09, "below_conduction_band_eV": 0.02, "kind": "shallow donor"}]}, "ground_state": {"method": "r²SCAN", "program": "our DFT code", "energy_above_hull_meV_per_atom": 9, "magnetic_order": "none"}, "notes_on_the_results": {"notes": ["VASP then ran HSE06 on two of the defect's structures and on the perfect cell, with the atoms held. Those are the states that were stable in r²SCAN or might become so, and the hybrid hasn't tested any other charge. The valence-band top is the perfect cell's highest level, moved by r²SCAN's step from its k-point to the true top, and the gap of 2.1 eV is HSE06's by our DFT code.", "As the Fermi level rises through the gap, the defect's charge goes from +1 to 0. (+1/0) is shallow: no deeper state of its electron was found, and a hydrogen-like model with a calculated band mass of 0.13 free-electron masses binds it by roughly 0.019 eV. No negative state was found to be stable in the gap.", "Counting from the valence-band top, the study from r²SCAN's energies, in the same gap, has (+1/0) shallow, about 0.019 eV from the conduction-band bottom by a hydrogen-like model.", "At a charge of +1, it has 4 Se at 2.69 Å, where Cd had 4 Se at 2.63 Å.", "In HSE06 some of the charge is in a band at a charge of 0, so that state is left out.", "The 4f electrons of Dy are held in the core, so any band edge, level or trapping that they would bring is left out. At a charge of −1 the extra electrons spread widely from each of the search's usual starting structures that settled in PBEsol, whose conduction band lies too low. So three distorted starting structures were relaxed again at a k-point where that band lies 0.95 eV higher. The lowest structure that kept those electrons localised gave no such state back at the usual k-point, with its atoms held. A DX centre isn't ruled out.", "These further numbers aren't settled. A state at a charge of 0 isn't counted, since some of the charge is in a band. If it is counted, then by HSE06's own states, at +1 and 0, (+1/0) lies 0.61 eV inside the conduction band. The energy of so spread an electron depends on the cell. At its one k-point, the perfect crystal's lowest empty level lies 0.82 eV above the conduction-band bottom, and the electron gains up to 0.06 eV by exchange with itself.", "The remaining notes are on the crystal's structure and ground state.", "Learned potentials relaxed some other structures of this formula and put them higher, and DFT didn't calculate them, so one may still be lower."]}, "run_times": {"this_property": ["Our DFT code, r²SCAN single point (10 atoms, 49 k-points): 10 s on 4 vCPUs (AMD EPYC).", "Our DFT code, HSE06 single point with band energies (10 atoms, 49 k-points, bands at 1 k-point): 58 s on 16 vCPUs (AMD EPYC).", "Our DFT code, r²SCAN single point with band energies (10 atoms, 81 k-points, bands at 4 k-points): 14 s on 4 vCPUs (AMD EPYC).", "Our DFT code, r²SCAN DFPT Γ-point phonons, permittivity and Born charges with their ground state (10 atoms, 81 k-points, 200-point k-mesh for the density and further k-points of its own for the field's response): 99 s on 16 vCPUs (AMD EPYC).", "pydefect, finite-size charge corrections, 10 runs: 2 to 3 s each on 4 vCPUs, summing to 24 s.", "Its runs, timed or not, include those on the perfect crystal, and the semilocal search for the defect's structures."]}}